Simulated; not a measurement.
{"formula": "Be2GeSiAs4", "space_group": "I-4", "property": "point defect", "of": {"defect": "Al on Si's site"}, "method": {"name": "r²SCAN supercell at one k-point, searched from several starting structures in PBEsol, corrected for its size, and set against HSE06's band edges", "program": "VASP 6.6.1, with our DFT code for the band edges and the permittivity, and pydefect 0.10.1 for the correction", "known_error": "Twenty-four acceptors' levels were 0.26 eV from measured ones on average, and mostly too deep; formation energies were 0.5 eV off for Schottky and Frenkel pairs, nearly all in halides, and a like calculation of neutral oxygen vacancies was 0.8 eV off."}, "notes": ["Charges from +1 to −1 were calculated, in a supercell of 48 atoms whose images lie 10.0 Å apart. There, at one mean-value k-point, away from Γ, VASP relaxed eight defect structures with PBEsol, and then, with r²SCAN, the best at each charge that the defect held. A relaxation stops, often at its first step in the second functional, once it is predicted to gain under 4 meV more in the first or 8 meV in the second, and that gain is counted. One that runs out of steps may have up to 50 meV left. The size correction (after Kumagai and Oba) uses a static permittivity of 11.3 to 11.6 by axis.", "Only the nearest neighbours are listed, so longer bonds may be left out."], "structure": {"cell": {"a": 5.367, "c": 10.745}, "sites": [["Be", "2a", 0, 0, 0], ["Be", "2c", 0, 0.5, 0.25], ["Ge", "2b", 0, 0, 0.5], ["Si", "2d", 0, 0.5, 0.75], ["As", "8g", 0.2274, 0.2441, 0.1273]], "relaxed_in": "r²SCAN", "starting_structure": "a calculated one from the Open Quantum Materials Database"}, "values": {"host_band_gap_eV": 1.26, "stable_charges": [0, -1], "transition_levels": [{"charges": "0/-1", "above_valence_band_eV": 0.04, "below_conduction_band_eV": 1.21, "kind": "shallow acceptor"}], "formation_energy_with_fermi_level_at_valence_band_top_eV": {"0": 0.64, "-1": 0.68}, "formation_energy_with_fermi_level_in_mid_gap_eV": 0.05, "growth_for_these_energies": {"favours_the_defect": "most", "chemical_potentials_from_elements_at_0_K_eV": {"Al": -0.94, "Si": -0.47}, "in_equilibrium_with": ["solid BeSiAs₂ from the Materials Project", "solid AlAs from the Materials Project", "solid Be₃As₂ from our own calculations", "solid BeAs₂ (structure by analogy)"]}}, "ground_state": {"method": "r²SCAN", "program": "our DFT code", "energy_above_hull_meV_per_atom": 0, "magnetic_order": "none"}, "notes_on_the_results": {"notes": ["Aligned by the mean electrostatic potential, HSE06's valence-band top lies 0.21 eV below r²SCAN's, and its conduction-band bottom 0.17 eV above r²SCAN's, whose gap is 0.87 eV with the supercell's settings. Unless it is said below, a deep level stays put while those edges move, so its depth changes by that edge's shift.", "The level (0/−1) is shallow: no deeper state of its hole was found by a search that began in PBEsol, and a hydrogen-like model with a calculated band mass of 0.41 free-electron masses binds it by roughly 0.042 eV.", "At a charge of −1, it has 4 As at 2.42 Å, where Si had 4 As at 2.37 Å.", "With the Fermi level less than 0.58 eV below the conduction-band bottom its energy is below zero, so it would form until it had pushed the Fermi level back.", "The remaining notes are on the crystal's structure and ground state.", "At its size, the gap in r²SCAN is typically 20 to 40% too narrow, by our tests, and can be under half the real one."]}, "run_times": {"this_property": ["Our DFT code, r²SCAN single point (8 atoms, 75 k-points): 5 s on 4 vCPUs (AMD EPYC).", "Our DFT code, HSE06 single point with band energies (8 atoms, 5×5×5 k-mesh, bands at 2 k-points): 59 s on 16 vCPUs (AMD EPYC).", "Our DFT code, r²SCAN single point with band energies (8 atoms, 128 k-points, bands at 4 k-points): 10 s on 4 vCPUs (AMD EPYC).", "Our DFT code, r²SCAN DFPT Γ-point phonons, permittivity and Born charges with their ground state (8 atoms, 128 k-points, 432-point k-mesh for the density and further k-points of its own for the field's response): 75 s on 16 vCPUs (AMD EPYC).", "pydefect, finite-size charge corrections, 7 runs: 2 s each on 4 vCPUs (AMD EPYC), summing to 14 s.", "Its runs, timed or not, include those on the perfect crystal, and any on an element, but not those behind its hull of competing phases."]}}